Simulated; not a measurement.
{"fragment": "CH3CCH2", "formula": "C3H5", "face": "IrAl(110)", "about": "Part of a network of reactions for the thermal atomic layer deposition of IrAl on itself. The slab was cut from the crystal at rev-vdW-DF2's lattice (a = 3.006 Å), and is 6.5 Å thick, with its lowest 50% of atoms held and Al and Ir outermost. In rev-vdW-DF2 it had the lowest surface energy, by only 1 to 3%, of 8 endings of 5 low-index faces that aren't polar, each in its smallest cell, at chemical potentials midway between those of the film's equilibria with its two neighbouring solids. In rev-vdW-DF2's tests of this slab with Cl, CO and an adatom, a finer k-mesh than the energies' moved an energy of adsorption by up to 0.04 eV (2.2%), a wider cell (where the site was the same) by 0.02 eV (1.0%), and more held layers by 0.08 eV (4.1%), where the percentages are of those energies' mean size.", "method": "Plane-wave PAW DFT. rev-vdW-DF2 made the structures and vibrations, from starts that learned potentials proposed, and r²SCAN+rVV10, optB88-vdW and RPBE are single points on those structures. optB88-vdW is close kin to rev-vdW-DF2, so their agreement shows little, and RPBE has no dispersion, so it binds large fragments too weakly. A star marks what is adsorbed. Each fragment is alone in its cell on a clean face, where a film that grows is crowded and rough. Energies are electronic, with no zero-point energy unless they say so. The slab is Al32Ir32, with its lowest 32 atoms held, in a cell of 1.02 nm² by 22.5 Å, with a dipole correction. Its k-mesh is 2×2 shifted for structures and 3×3 for energies, which are extrapolated from a Gaussian smearing of 0.2 eV. Each energy had a search for lower electronic states. rev-vdW-DF2's also tested for a magnet, and the other methods have spin only where it found one. Free molecules and solids were relaxed in rev-vdW-DF2 too, in cells and meshes of their own, and each method has one cutoff for them and the slab. Atoms count as bonded within 1.22 times the sum of their covalent radii plus 0.1 Å, and hollows of different stacking aren't told apart. Wavenumbers are with the slab held still, so by the reduced mass the stretch of a bond to one of its atoms is too low, by up to about half where that atom is much the lighter.", "search": "The learned potential PET-MAD relaxed 112 starts, which were made by docking it at random sites. It then tried 64 changes to the lowest. Another learned potential relaxed 144 more starts. DFT relaxed 5 of the proposed structures.", "known_errors": ["Against 9 binding energies of H, O and small molecules on Ru, Rh and Ir, derived from measurements, the mean absolute error was 0.33 eV (29% of the mean size) in rev-vdW-DF2, 0.49 (43%) in r²SCAN+rVV10, 0.33 (29%) in optB88-vdW and 0.29 (25%) in RPBE. In rev-vdW-DF2, all of them were too strong. RPBE's error is mostly that of NH₃ and two alkanes, which it binds too weakly or not at all. In rev-vdW-DF2, 7 differences between them of over 0.2 eV (0.61 on average) were 25% off, and 100% had the right sign. So rev-vdW-DF2 missed our pass mark (0.2 eV and 25%, with differences under 50% off and 85% right in sign). Trends between faces are barely tested. No measured case had a halogen, a precursor or a large ligand, or was on Mo or a compound.", "A random 75 early fragments were searched again, about three times as hard and from another seed. In rev-vdW-DF2 that found a state over 0.1 eV lower (3% of a mean formation energy) in 6 of them, by at most 0.8 eV. The larger ones among them had had about 50 to 65 starts on PET-MAD, where later ones have 112."], "first_starts_that_became_something_else_on_PET-MAD": {"CH3CCH* + H*": 3}, "formation_energy_eV": {"reaction": "3 CH4(g) → CH3CCH2* + 3.5 H2(g)", "rev-vdW-DF2": 2.32, "r²SCAN+rVV10": 2.5, "optB88-vdW": 2.42, "RPBE": 3.35, "range": "1.03 eV, 39% of their mean size (0.18 eV without RPBE)", "signs": "agree"}, "in_rev-vdW-DF2": {"bonded": "C to 1 Ir; C to 2 Ir", "bonds_to_the_slab_Å": {"C1–Ir(s)": [2.19], "C4–Ir(s)": [2.08, 2.33]}, "own_bonds_Å": {"C1–H2": 1.11, "C1–H3": 1.1, "C1–C4": 1.45, "C4–C5": 1.52, "C5–H6": 1.1, "C5–H7": 1.1, "C5–H8": 1.1}, "bader_charge_e": -0.4, "bader_charges_e": {"C1": -0.16, "H2": -0.03, "H3": 0.03, "C4": -0.28, "C5": -0.01, "H6": -0.01, "H7": 0.01, "H8": 0.04}, "work_function_eV": {"clean": 5.22, "with_it": 4.62}, "d_band_centre_of_the_bonded_atoms_when_clean_eV": -1.69, "largest_move_of_a_slab_atom_Å": 0.19, "wavenumbers_cm-1": "98 115 211 242 280 327 436 505 786 900 931 976 985 1097 1205 1341 1408 1428 1461 2865 2894 2948 2972 2987", "poses_and_their_eV_above_it_on_the_structures_mesh": [["C to 1 Ir; C to 2 Ir", 0.0], ["C to 1 Ir (×2)", 0.03], ["C to 1 Al and 1 Ir (×2); H to 1 Ir", 0.17], ["C to 1 Al and 1 Ir", 0.34]], "structure_Å": "C1 0.00 0.00 1.90; H2 -1.04 0.35 1.99; H3 0.61 0.45 2.70; C4 0.24 -1.39 1.57; C5 1.07 -2.14 2.59; H6 1.60 -3.03 2.22; H7 1.80 -1.48 3.10; H8 0.36 -2.52 3.36; Ir(s) 0.94 0.10 -0.08; Ir(s) -0.74 -2.19 -0.08"}, "run_times": ["a search for a fragment's poses with the learned potential PET-MAD (72 atoms): 312 s on 16 vCPUs (Intel Xeon).", "relaxations with a learned potential, and not DFT (72 atoms): 16 s on one shared H100.", "rev-vdW-DF2 relaxation of a slab, 6 runs (64 to 72 atoms): 18 to 268 s each on 16 vCPUs (AMD EPYC, Intel Xeon).", "rev-vdW-DF2 single point on a slab, with a search for lower electronic states, 4 runs (64 to 72 atoms): 18 to 191 s each on 16 vCPUs (AMD EPYC).", "r²SCAN+rVV10 single point on a slab, with a search for lower electronic states, 2 runs (64 to 72 atoms): 67 to 83 s each on 16 vCPUs (AMD EPYC).", "optB88-vdW single point on a slab, with a search for lower electronic states, 2 runs (64 to 72 atoms): 24 to 33 s each on 16 vCPUs (AMD EPYC).", "RPBE single point on a slab, with a search for lower electronic states, 2 runs (64 to 72 atoms): 18 to 28 s each on 16 vCPUs (AMD EPYC, Intel Xeon).", "rev-vdW-DF2 force constants of an adsorbate by finite differences in the DFT code, 2 runs (72 atoms): 222 to 526 s each on 16 vCPUs (AMD EPYC)."]}